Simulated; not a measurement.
{"formula": "SrCuIrO5", "space_group": "C2/c", "property": "plasma frequency and Fermi velocity", "method": {"name": "r²SCAN+U (U = 3 eV on Cu)", "program": "The DFT code and BoltzTraP2 26.3.1", "known_error": "In our tests on 28 metals, its plasma frequencies missed the measured ones by 13% in the median and were mostly too high, most of all in the magnets Fe and FeSn, at 1.7 and 2.6 times the measured."}, "notes": ["BoltzTraP2 interpolated the bands from 413 irreducible k-points. The sums over the Fermi surface are at 300 K, without spin–orbit coupling. The plasma frequency is Drude's, unscreened. All electrons are taken to have one mean free path λ, which isn't calculated. Correlations that make electrons heavier are left out.", "These figures depend on the U, and this method can leave a real Mott insulator metallic.", "These are the figures of the magnetic order that is given, and can change much with that order.", "The remaining notes are on the crystal's structure and ground state.", "The magnetic orders were compared without spin–orbit coupling, which is strong on Ir, and can change which is lowest.", "r²SCAN+U can choose the wrong magnetic order, or give one to a crystal that really has none."], "caution": "Some of these results are doubtful; see the notes after them.", "structure": {"cell": {"a": 6.268, "b": 9.451, "c": 7.223, "beta": 108.06}, "sites": [["Sr", "4e", 0, 0.339, 0.25], ["Cu", "4e", 0, 0.6825, 0.25], ["Ir", "4a", 0, 0, 0], ["O", "4e", 0, 0.0732, 0.25], ["O", "8f", 0.0848, 0.188, 0.5892], ["O", "8f", 0.1894, 0.4486, 0.9444]], "relaxed_in": "r²SCAN+U (U = 3 eV on Cu)", "starting_structure": "a calculated one from the Alexandria database"}, "values": {"plasma_frequency_eV": 0.21, "rms_fermi_velocity_1e5_m_per_s": 0.96, "resistivity_times_mean_free_path_1e-16_ohm_m2": null, "lowest_plasma_frequency_eV": 0.08, "highest_plasma_frequency_eV": 0.26, "resistivity_times_mean_free_path_along_best_axis_1e-16_ohm_m2": 754, "resistivity_times_mean_free_path_along_worst_axis_1e-16_ohm_m2": null}, "ground_state": {"method": "r²SCAN+U", "program": "dft", "energy_above_hull_meV_per_atom": 49, "magnetic_order": "antiferromagnetic"}, "notes_on_the_results": {"notes": ["The plasma frequency is 0.26 eV at 5° from the normal to the ab plane, 0.24 at 5° from a and 0.08 along b, with a root mean square of 0.21. On their own k-mesh, these sums have 0.023 states per eV and atom at the Fermi level.", "The resistivity times λ is 754 × 10⁻¹⁶ Ω m² at 2° from c, 953 at 2° from the normal to the bc plane and 5400 along b, with a harmonic mean of 1200. A product of over 999 isn't given as a value, since it is only rough, and the k-mesh's noise can make it far too low.", "A plasma frequency under 0.2 eV may be mostly the k-mesh's noise.", "In this method it has few carriers, whose number rests on a slight overlap of the bands, so these figures are only rough.", "The remaining notes are on the crystal's structure and ground state.", "The crystal comes out as a metal with its U, which suits insulators: a U favours moments, and an order of charges or orbitals that would open a gap can be missed.", "Spin–orbit coupling takes the ground state's density of states at the Fermi level from 0.04 to 0.12 per eV per atom."]}, "run_times": {"this_property": ["r²SCAN+U single point with band energies, 6 runs (32 atoms, 240 k-points, spin-polarised): from 72 s (bands at 64 k-points) to 3.0 min (bands at 320 k-points) on 16 vCPUs (AMD EPYC), summing to 12 min.", "BoltzTraP2, band interpolation and Boltzmann transport, 3 runs (32 atoms): from 3 s (12 bands, 64 irreducible k-points) to 4 s (14 bands, 161 irreducible k-points) on 4 vCPUs (Intel Xeon), summing to 10 s.", "Together these used 3.1 vCPU-hours."]}}